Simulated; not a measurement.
{"formula": "TaVGeC", "space_group": "P6_3mc", "property": "relaxed structure and formation energy", "method": {"name": "r²SCAN", "program": "dft", "known_error": "On alloys and other crystals with few anions or none in our tests, it missed measured formation enthalpies by 0.05 eV per atom and volumes by 1.5% on average. Its competing phases and elements may have used any of our builds. Put on one zero, their energies agreed within 0.13 meV per atom in nine of ten, but about one magnetic run in fifty ended in another state."}, "notes": ["A learned potential took the relaxation's first steps, and DFT finished it. No distortion of lower symmetry was looked for, except any that an order of spins or orbitals brings, so the crystal may be unstable against one.", "The values with spin–orbit coupling rest on a further run, with no atom moved. All the others leave it out.", "The hull is built from a list of measured and predicted phases of these elements, in the same method. Most of those were relaxed by a learned potential and then loosely by DFT, which in a few left the potential's cell as it was.", "In our tests the cohesive energies of 22 transition metals missed by 0.4 eV per atom on average, and a compound carries its elements' errors in proportion.", "The states at the Fermi level are averaged over about 0.1 eV.", "The formation energy is relative to bcc Ta, bcc V, diamond Ge and graphite.", "Our list of phases has no other structure of this formula, so none was compared."], "values": {"formation_energy_eV_per_atom": -0.522, "energy_above_hull_meV_per_atom": 22, "cohesive_energy_eV_per_atom": 6.55, "band_gap_eV": 0.0, "states_at_fermi_level_per_eV_per_atom": 0.38, "unenhanced_sommerfeld_coefficient_mJ_per_K2_per_mol_of_atoms": 0.9, "density_g_per_cm3": 10.12, "volume_Å3_per_atom": 12.99, "magnetic_order": "none", "formation_energy_with_spin_orbit_eV_per_atom": -0.522, "band_gap_with_spin_orbit_eV": 0.0, "states_at_fermi_level_with_spin_orbit_per_eV_per_atom": 0.38, "dimensions_of_bonding": 3, "is_polar": true, "nearest_neighbours_Å": {"V–C": 2.07, "Ta–C": 2.18, "V–Ge": 2.58}, "neighbours": {"Ta": "3 C at 2.18 Å, 3 Ge at 2.73 Å, 3 V at 2.86 Å and 6 Ta at 3.14 Å", "V": "3 C at 2.07 Å, 3 Ge at 2.58 Å, 3 Ta at 2.86 Å and 6 V at 3.14 Å", "Ge": "3 V at 2.58 Å and 3 Ta at 2.73 Å", "C": "3 V at 2.07 Å and 3 Ta at 2.18 Å [CV₃Ta₃ octahedron, angles 85 to 99°]"}, "shortest_distances_of_other_pairs_Å": {"Ge–Ge": 3.14}, "lowest_mixture_of_other_formulas": [{"formula": "Ta6C5", "space_group": "P3_112", "share_of_atoms": 0.458, "formation_energy_eV_per_atom": -0.718, "structure_is_by_analogy": true}, {"formula": "V10Ge6C", "space_group": "P-31m", "share_of_atoms": 0.354, "formation_energy_eV_per_atom": -0.481, "structure_is_by_analogy": true}, {"formula": "Ge", "share_of_atoms": 0.104}, {"formula": "V2GeC", "space_group": "P6_3/mmc", "share_of_atoms": 0.083, "formation_energy_eV_per_atom": -0.536, "structure_is_from": "the Materials Project"}], "energy_above_that_mixture_meV_per_atom": 22}, "structure": {"cell": {"a": 3.138, "c": 12.184}, "sites": [["Ta", "2b", "1/3", "2/3", 0], ["V", "2b", "1/3", "2/3", 0.3186], ["Ge", "2b", "1/3", "2/3", 0.6676], ["C", "2a", 0, 0, 0.4009]], "relaxed_in": "r²SCAN", "before_relaxation": {"source": "a calculated one from the Open Quantum Materials Database", "space_group": "P6_3mc", "cell": {"a": 3.136, "c": 12.366}, "sites": [["Ta", "2b", "1/3", "2/3", 0], ["V", "2b", "1/3", "2/3", 0.3206], ["Ge", "2b", "1/3", "2/3", 0.6688], ["C", "2a", 0, 0, 0.4018]]}}, "notes_on_the_results": {"notes": ["Through its 3 C, Ta shares edges with 3 V, and corners with 6 Ta (Ta–C–Ta 92°) and 3 V. Through its 3 C, V shares edges with 3 Ta, and corners with 3 Ta and 6 V (V–C–V 99°). That count leaves out Ge.", "No lower state came from starting with parallel or opposed spins."]}, "run_times": {"relaxation_and_ground_state": ["The learned potential PET-OMat, first guess at the structure, which DFT may not use (8 atoms): 10 s on 4 vCPUs (AMD EPYC).", "r²SCAN single point, 9 runs (8 atoms): from 7 s (363 k-points, light settings) to 16 s (363 k-points, spin-polarised, light settings) on 4 vCPUs (AMD EPYC), summing to 1.7 min.", "r²SCAN single point, 3 runs (16 atoms, spin-polarised, light settings): from 11 s (242 k-points) to 18 s (216 k-points) on 16 vCPUs (AMD EPYC), summing to 45 s.", "r²SCAN relaxation (8 atoms, 432 k-points, 5 steps): 16 s on 4 vCPUs (AMD EPYC).", "r²SCAN relaxation (8 atoms, 1,024 k-points, 4 steps): 11 s on 16 vCPUs (AMD EPYC).", "r²SCAN single point with band energies (8 atoms, 588 k-points, bands at 204 k-points): 44 s on 4 vCPUs (AMD EPYC).", "r²SCAN single point with density of states (8 atoms, 243 k-points, 1,944-point k-mesh for the density of states): 17 s on 4 vCPUs (AMD EPYC).", "r²SCAN+SOC single point with density of states (8 atoms, 243 k-points, 1,944-point k-mesh for the density of states): 17 s on 16 vCPUs (AMD EPYC).", "Together these used 32 vCPU-minutes."]}}